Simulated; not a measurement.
{"formula": "LiSr2(CN2)Br3", "space_group": "Fd-3m", "property": "point defect", "of": {"defect": "Tm on Sr's site"}, "method": {"name": "DD-RSH-CAM supercell at one k-point, with the atoms held where r²SCAN left them after a search in PBEsol, and corrected for its size, with the 4f electrons of Tm held in the core, as many as Tm³⁺ has", "program": "VASP 6.6.1, with our DFT code for the band gap and the permittivities, and pydefect 0.10.1 for the correction", "known_error": "This sort of defect wasn't checked systematically, but donors' levels deeper than 0.1 eV were 0.4 eV from measured ones on average, and anion vacancies' 0.2 eV; any level at which the 4f shell of Tm gains or loses an electron is missing, and so is any charge that needs one."}, "notes": ["The 4f electrons of Tm are held in the core, so any band edge, level or trapping that they would bring is left out.", "This Tm has its usual valence at a charge of +1, so at −1 and −3 the last electrons may be trapped on the host's atoms beside it. Only the nearest neighbours are listed, so longer bonds may be left out.", "The remaining notes are on the crystal's structure and ground state.", "The gap in r²SCAN is typically 20 to 30% too narrow, by our tests."], "caution": "Some of these results are doubtful; see the notes after them.", "structure": {"origin_choice": 2, "cell": {"a": 14.632}, "sites": [["Li", "16c", 0, 0, 0], ["Sr", "32e", 0.2783, 0.2783, 0.2783], ["C", "16d", 0.5, 0.5, 0.5], ["N", "32e", 0.4517, 0.4517, 0.4517], ["Br", "48f", 0.3211, 0.125, 0.125]], "relaxed_in": "r²SCAN", "starting_structure": "a calculated one from the Materials Project"}, "values": {"host_band_gap_eV": 6.71, "stable_charges": [1, -1, -3], "transition_levels": [{"charges": "+1/-1", "above_valence_band_eV": 5.56, "below_conduction_band_eV": 1.15}, {"charges": "-1/-3", "above_valence_band_eV": 6.26, "below_conduction_band_eV": 0.44}]}, "ground_state": {"method": "r²SCAN", "program": "our DFT code", "energy_above_hull_meV_per_atom": 0, "magnetic_order": "none"}, "notes_on_the_results": {"notes": ["Charges from +1 to −3 were calculated, in a supercell of 72 atoms whose images lie 10.3 Å apart. There, at one mean-value k-point, away from Γ, VASP relaxed 17 defect structures with PBEsol, and then, with r²SCAN, the best at each charge that the defect held. A relaxation stops, often at its first step in the second functional, once it is predicted to gain under 4 meV more in the first or 8 meV in the second, and that gain is counted. One that runs out of steps may have up to 50 meV left. The size correction (after Kumagai and Oba) uses a static permittivity of 12.5.", "VASP then ran DD-RSH-CAM on six of the defect's structures and on the perfect cell, with the atoms held. Those are the states that were stable in r²SCAN or might become so, and the hybrid hasn't tested any other charge. The valence-band top is the perfect cell's highest level, moved by r²SCAN's step from its k-point to the true top, and the gap of 6.7 eV is DD-RSH-CAM's by our DFT code. DD-RSH-CAM's share of exact exchange falls from 100% at short range to 30% at long range, which is the inverse of the crystal's electronic permittivity, and is half way between at 0.4 Å.", "As the Fermi level rises through the gap, the defect's charge goes from +1 to −1, then −3. (+1/−1) lies 5.56 eV above the valence-band top and 1.15 eV below the conduction-band bottom. It takes more than one electron at once (negative U), and there the charge 0 lies 0.36 eV higher. (−1/−3) lies 6.26 eV above the valence-band top and 0.44 eV below the conduction-band bottom. It takes more than one electron at once (negative U), and there the charge −2 lies 0.28 eV higher.", "Counting from the valence-band top, the study from r²SCAN's energies, in HSE06's gap of 5.2 eV, has (+1/0) at 3.88 eV; (0/−3) unsettled at 5.19 eV. That puts (+1/0) 1.35 eV below HSE06's conduction-band bottom. That study's energy at a charge of 0 isn't plain r²SCAN's, whose self-interaction tends to spread a carrier. The trapped electron's energy is taken from its orbital, as calculated in the same structure without that carrier. Not all of that study's levels are settled.", "At a charge of +1, it has 3 N at 2.24 Å and 3 Br at 3.06 Å, where Sr had 3 N at 2.57 Å and 3 Br at 3.23 Å. At a charge of −1, it has 3 N at 2.16 to 2.36 Å, 1 C at 2.28 Å and 1 Br at 3.14 Å, where Sr had 3 N at 2.57 Å and 3 Br at 3.23 Å (of which 2 Br are now 3.65 Å away), and lies 0.7 Å off the site. At a charge of −3, it has 3 N at 2.13 to 2.39 Å, 1 C at 2.33 Å and 1 Br at 3.15 Å, where Sr had 3 N at 2.57 Å and 3 Br at 3.23 Å (of which 2 Br are now 3.49 to 4.17 Å away), and lies 0.9 Å off the site, and one Sr atom has moved 0.7 Å towards the defect's site.", "At a charge of −2, DD-RSH-CAM leaves a force of 1.1 eV/Å, net of any in the perfect cell, on an atom of a localised state that misses being stable by 0.28 eV, so that state might gain up to some tenths of an eV by relaxing. With self-interaction taken out, the study in r²SCAN traps an electron 1.35 eV from the conduction-band bottom, at a charge of 0. Methods can differ by half an eV or more on such a carrier, even on one structure.", "In the study in r²SCAN, the last electron at a charge of −3 is bound hardly more deeply, if at all, than one that traps itself in the perfect crystal, which gains 0.58 eV with its self-interaction avoided. So it may belong or pass to the host, and that charge may not be stable."]}, "run_times": {"this_property": ["Our DFT code, r²SCAN DFPT permittivity and Born charges with their ground state (36 atoms, 16 k-points, further k-points of its own for the field's response): 19 s on 16 vCPUs (AMD EPYC).", "Our DFT code, RPA@r²SCAN dielectric matrix at one q-point with its ground state (36 atoms, 1 k-point, 3,267 empty bands, 100 eV screening cutoff): 3.4 min on 16 vCPUs (Intel Xeon).", "Our DFT code, DD-RSH-CAM single point (36 atoms, 2×2×2 k-mesh): 3.0 min on 16 vCPUs (Intel Xeon).", "Our DFT code, r²SCAN single point (36 atoms, 16 k-points): 15 s on 4 vCPUs (Intel Xeon).", "Our DFT code, HSE06 single point (36 atoms, 2×2×2 k-mesh): 86 s on 16 vCPUs (Intel Xeon).", "Our DFT code, r²SCAN single point with band energies (36 atoms, 3×3×3 k-mesh, bands at 4 k-points): 48 s on 4 vCPUs (Intel Xeon).", "Our DFT code, r²SCAN DFPT Γ-point phonons, permittivity and Born charges with their ground state (36 atoms, 16 k-points, further k-points of its own for the field's response): 2.1 min on 16 vCPUs (Intel Xeon).", "pydefect, finite-size charge corrections, 28 runs: 1 to 4 s each on 4 vCPUs, summing to 66 s.", "Its runs, timed or not, include those on the perfect crystal, and the semilocal search for the defect's structures."]}}